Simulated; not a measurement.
{"formula": "CoNiAl2", "space_group": "P4/mmm", "property": "magnetocrystalline anisotropy and orbital moments", "method": {"name": "r²SCAN with spin–orbit coupling, in the projected form, by second variation, summed by tetrahedra", "program": "dft", "known_error": "On 20 ferromagnetic metals in our tests, given their measured structures and orders, it had the measured easy direction for 16 and the anisotropy constant within a factor of two for 10, but another order can reverse its sign. r²SCAN has no unique form for spins that can tilt. On 60 random magnets with small cells, in the DFT code but with smearing, older PAW data and coarser k-meshes, the spin–orbit part in its multicollinear form, which we trust less, differed from the projected form's by a median of 21%, and had the other sign for 6. In the projected form, second variation came within 10% of self-consistent runs for 56 of the 58 of those that had both."}, "notes": ["The anisotropy field is 2K/M, the magnetic hardness is √(K/μ₀M²), and the bound on the energy product is for a coercivity as large as that field.", "The anisotropy is for 0 K, and includes the dipolar energy. We haven't tested the orbital moments against measurements.", "The remaining notes are on the crystal's structure and ground state.", "r²SCAN can give a metal moments that are too large, or that the real one lacks, and can choose the wrong order."], "structure": {"cell": {"a": 4.012, "c": 2.896}, "sites": [["Co", "1a", 0, 0, 0], ["Ni", "1c", 0.5, 0.5, 0], ["Al", "2e", 0, 0.5, 0.5]], "relaxed_in": "r²SCAN", "starting_structure": "a calculated one from the Alexandria database"}, "values": {"anisotropy_constant_MJ_per_m3": 0.04, "anisotropy_energy_meV_per_magnetic_atom": 0.012, "easy_axis": "c", "direction_is_clear_of_the_k_point_error": true, "anisotropy_field_T": 0.39, "magnetic_hardness_parameter": 0.86, "bound_on_the_energy_product_kJ_per_m3": 13, "spin_magnetisation_T": 0.26, "orbital_moments_μB": {"spins along c": {"Co": 0.033, "Ni": 0.011}, "spins along a": {"Co": 0.033, "Ni": 0.005}}}, "ground_state": {"method": "r²SCAN", "program": "dft", "energy_above_hull_meV_per_atom": 0, "magnetic_order": "ferromagnetic"}, "notes_on_the_results": {"notes": ["Spin–orbit coupling is added to the collinear state by second variation. In r²SCAN the spin moments within atomic spheres are Co 1.02, Ni 0.21 μB.", "The easy axis is c. Spins at right angles to it, along a, cost 0.0116 meV per magnetic atom more, so K = 0.0398 MJ/m³, to within about 0.0066 from the k-points and how they are summed.", "In meV per magnetic atom, the energy along a less that along c is made of +0.0099 from spin–orbit coupling in second variation with smearing, −0.0005 from removing the smearing and +0.0022 from the dipolar fields between the atoms (without a sample's shape). Half the change in each element's spin–orbit energy is Co +0.0229, Ni −0.0133, Al +0.0000. That splits what two elements cause together equally between them, and would add up to the first part if second order were exact.", "Orbital moments are means over a site's atoms, projected on orthogonalised (Löwdin) atomic orbitals, in second variation, and positive where parallel to the atom's spin.", "The dipolar part is summed over the spin density of the run without spin–orbit coupling. It leaves out each atom's field on itself, taking an atom to be all the points that lie nearest to it. With touching spheres as the atoms, it would be +0.0020 meV per magnetic atom, in place of +0.0022.", "In its projected form, r²SCAN sees the spin density only along the direction that is being tested, so a tilt of the spins away from that direction has no exchange field.", "The finest k-mesh has 8,424 points. The directions' energies are summed on it by tetrahedra, which have no smearing but converge more slowly with the k-mesh. The density, the spin and orbital moments and the elements' shares have a Gaussian smearing of 0.1 eV. The PAW data and the cutoff, of 561 eV, are the defaults of the DFT code."]}, "run_times": {"this_property": ["r²SCAN single point (4 atoms, 1,053 k-points, spin-polarised): 7 s on 4 vCPUs (Intel Xeon).", "NumPy and SciPy, dipolar sum over the spin density: 1 s on 4 vCPUs (Intel Xeon).", "r²SCAN single point with force-theorem magnetic anisotropy, continued from the converged state (4 atoms, 1,053 k-points, 8,424-point k-mesh for the non-self-consistent bands, spin-polarised): 50 s on 4 vCPUs (Intel Xeon).", "Together these used 3.9 vCPU-minutes."]}}